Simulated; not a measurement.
{"formula": "BaCaGe", "space_group": "P4/nmm", "property": "band gap under pressure", "method": {"name": "r²SCAN, from cells of slightly less and more volume with the shape and atoms relaxed, at 0 K", "program": "dft", "known_error": "In our tests of r²SCAN on nine mostly stiff crystals without moments, the gap's dE/d ln V was on average 1.0 eV from the measured one and its dE/dP 7 meV per GPa, though a soft crystal's error per GPa can be many times that."}, "caution": "The crystal's structure or ground state is in some doubt; see the notes after the results.", "values": {"gap_slope_with_pressure_meV_per_GPa": -73.6, "gap_slope_with_log_volume_eV": 2.3, "least_direct_gap_slope_with_log_volume_eV": 2.3, "hydrostatic_bulk_modulus_GPa": 31.3}, "structure": {"origin_choice": 2, "cell": {"a": 5.08, "c": 7.917}, "sites": [["Ba", "2c", 0.25, 0.25, 0.3637], ["Ca", "2a", 0.75, 0.25, 0], ["Ge", "2c", 0.25, 0.25, 0.7824]], "relaxed_in": "r²SCAN", "starting_structure": "a calculated one from the Alexandria database"}, "ground_state": {"method": "r²SCAN", "program": "dft", "energy_above_hull_meV_per_atom": 0, "band_gap_eV": 0.24, "magnetic_order": "none"}, "notes_on_the_results": {"notes": ["With 1% less and more volume (steps of 0.01 in ln V), and the shape and atoms relaxed, the pressure changes by +0.32 and −0.31 GPa, which is a bulk modulus of 31.3 GPa. Each 1% of volume changes a by 0.39% and c by 0.23%.", "The r²SCAN gap changes by −23 meV when squeezed and by +23 meV when stretched, so dE/d ln V is 2.30 eV and dE/dP is −73.6 meV per GPa.", "The gap stays direct, so the least direct gap has nearly the same slope.", "The remaining notes are on the crystal's structure and ground state.", "In r²SCAN, a gap as narrow as this crystal's is often half the real one, or less."]}, "run_times": {"this_property": ["r²SCAN relaxation in a fixed cell, 5 runs (6 atoms, 192 k-points): from 11 s (1 step) to 20 s (4 steps) on 4 vCPUs (AMD EPYC), summing to 73 s.", "r²SCAN single point with band energies, 2 runs (6 atoms, bands at 72 k-points): 9 s (100 k-points) and 10 s (108 k-points) on 4 vCPUs (AMD EPYC).", "Together these used 6.1 vCPU-minutes."]}}